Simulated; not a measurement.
{"formula": "Na3Cr2VO6", "space_group": "C2/m", "property": "effective masses", "method": {"name": "r²SCAN+U without spin–orbit coupling or phonons, as the bare bands' conductivity masses, averaged over each edge's carriers at 300 K", "program": "The DFT code and BoltzTraP2 26.3.1"}, "notes": ["A carrier's mass is the harmonic mean over directions.", "The distance to the next band is the least at one k-point, among the states within 0.1 eV of the edge.", "A density-of-states mass is that of one band with both spins which would hold as many carriers.", "The moments are held in their order, which a real crystal may have lost at 300 K. Another order, even of nearly the same energy, can halve or double a heavy mass.", "These masses can depend strongly on the U, and with the same U two codes differed by a quarter in one of our tests. Real carriers in such a crystal may hop as small polarons, which are left out.", "Coordinates of k are in the reciprocal axes of the conventional cell.", "The remaining notes are on the crystal's structure and ground state.", "In our tests on oxides, the gap in r²SCAN with a U missed measured ones by 0.5 eV on average, and was about as often too wide as too narrow.", "r²SCAN+U can choose the wrong magnetic order, or give one to a crystal that really has none."], "caution": "Some of these results are doubtful; see the notes after them.", "structure": {"cell": {"a": 5.204, "b": 8.935, "c": 5.589, "beta": 108.33}, "sites": [["Na", "2a", 0, 0, 0], ["Na", "4g", 0, 0.3332, 0], ["Cr", "4h", 0, 0.1651, 0.5], ["V", "2d", 0, 0.5, 0.5], ["O", "4i", 0.2251, 0, 0.7033], ["O", "8j", 0.234, 0.3331, 0.6981]], "relaxed_in": "r²SCAN+U (U = 1 eV on Cr and 1 eV on V)", "starting_structure": "a calculated one from the Alexandria database"}, "values": {"electron_mass_mₑ": 3.4, "electron_masses_by_direction_mₑ": {"along b": 2.1, "at 8° from [101]": 3.3, "at 4° from [10−1]": 9.4}, "electron_density_of_states_mass_mₑ": 2.1, "effective_density_of_conduction_states_at_300_K_per_cm3": 7.9e+19, "conduction_bottom_at": "zone-boundary point k = (0, 1, 0)", "distance_to_the_next_conduction_band_of_its_spin_eV": 1.72, "distance_to_the_conduction_bottom_of_the_other_spin_eV": 1.06, "hole_mass_mₑ": 3.9, "hole_masses_by_direction_mₑ": {"at 8° from a": 2.0, "along b": 6.5, "at 8° from the normal to the ab plane": 9.0}, "hole_density_of_states_mass_mₑ": 2.6, "effective_density_of_valence_states_at_300_K_per_cm3": 1e+20, "valence_top_at": "zone-boundary point k = (0, 1, 0)", "distance_to_the_next_valence_band_of_its_spin_eV": 0.16, "distance_to_the_valence_top_of_the_other_spin_eV": 0.78}, "ground_state": {"method": "r²SCAN+U", "program": "dft", "energy_above_hull_meV_per_atom": 4, "magnetic_order": "ferrimagnetic", "kind_of_order_is_decided_in_this_method": false}, "notes_on_the_results": {"notes": ["The gap of these bands, 1.36 eV, is well under HSE06's, 2.82, but HSE06 can overstate the gaps of such compounds, so either may be the nearer.", "The remaining notes are on the crystal's structure and ground state.", "The magnetic order is undecided, since the lowest states are too close to rank with confidence."], "on_the_method": {"known_error": "We have no test on magnets or on bands as narrow as its electrons' and holes', whose masses depend strongly on the functional and the U, and whose real carriers often hop as small polarons."}}, "run_times": {"this_property": ["r²SCAN+U single point with band energies, 4 runs (12 atoms, 7×7×7 k-mesh, spin-polarised): from 21 s (bands at 129 k-points) to 34 s (bands at 288 k-points) on 16 vCPUs (Intel Xeon), summing to 1.8 min.", "BoltzTraP2, band interpolation and Boltzmann transport (12 atoms, 3 bands, 393 irreducible k-points): 7 s on 4 vCPUs (AMD EPYC).", "Together these used 28 vCPU-minutes."]}}